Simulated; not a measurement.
{"formula": "Co2Pd9Au", "space_group": "P4/mmm", "property": "orbital make-up of the electronic states", "method": {"name": "r²SCAN, with Löwdin's projections of the states", "program": "our DFT code", "known_error": "In our tests on 61 crystals, our DFT code and VASP agreed within 0.05 eV on a centre and 1 point on a share nine times in ten, but another choice of orbitals often changes a share by 10 to 60% of itself, and typically moves a centre by 0.1 eV, or by 0.3 for an early metal's d and 0.7 for a metal's p."}, "notes": ["Our DFT code projects the states on free atoms' orbitals, made orthogonal by Löwdin's method, and our own script averages over energy, so counts and shares are approximate.", "A shell's centre is the mean energy of the middle 80% of its filled states, over all its element's atoms, and its marks are the means around their 10% and 90% points. Its count includes its share of the bonds, so a formally empty shell has one too.", "Energies are from the Fermi level, and states are counted down to −12 eV. A shell may have gaps between its marks, so its centre is a mean and needn't be a level. Weight in a distant band can pull a mark far out, and the centre too.", "Densities of states are of both spins, and are converged to about 5%, except beside narrow peaks and in dips. Those at the Fermi level are averaged over about 0.1 eV, so beside a steep edge they take in its tail.", "The rest of the states lies in shells that aren't named, such as most elements' outer s, or in no orbital, as between the atoms. Most metals' empty p shells aren't projected on, so their neighbours' counts and shares take in part of that weight.", "These states are calculated without spin–orbit coupling, which would split Au 5d.", "The remaining notes are on the crystal's structure and ground state.", "r²SCAN puts the magnetic metals Cr, Fe and Co too low in energy beside many of their compounds, so one that has been made can seem unstable, most of all where that element is among its competing phases.", "r²SCAN can give a metal moments that are too large, or that the real one lacks, and can choose the wrong order."], "structure": {"cell": {"a": 3.869, "c": 11.784}, "sites": [["Co", "2g", 0, 0, 0.3333], ["Pd", "1c", 0.5, 0.5, 0], ["Pd", "2e", 0, 0.5, 0.5], ["Pd", "2h", 0.5, 0.5, 0.3389], ["Pd", "4i", 0, 0.5, 0.1766], ["Au", "1a", 0, 0, 0]], "relaxed_in": "r²SCAN", "starting_structure": "a calculated one from the Alexandria database"}, "values": {"filled_shells": {"Co 3d": {"electrons_per_atom": 7.5, "centre_eV": -2.8, "lower_mark_eV": -4.8, "upper_mark_eV": -0.6}, "Pd 4d": {"electrons_per_atom": 9.3, "centre_eV": -2.66, "lower_mark_eV": -4.9, "upper_mark_eV": -0.7}, "Au 5d": {"electrons_per_atom": 9.7, "centre_eV": -4.11, "lower_mark_eV": -5.5, "upper_mark_eV": -1.3}}, "states_at_the_fermi_level_per_eV_per_atom": 0.92, "mean_states_per_eV_per_atom_in_ranges_from_the_fermi_level": {"−1.5 to 0 eV": 1.64, "−0.3 to 0 eV": 1.19, "0 to 0.3 eV": 0.66, "0 to 1.5 eV": 0.59}, "shares_at_the_fermi_level_percent": {"Pd 4d": 71, "Co 3d": 15, "Au 5d": 2, "the rest": 12}, "states_at_the_fermi_level_per_eV_per_atom_of_its_element": {"Co 3d": 0.85, "Pd 4d": 0.88, "Au 5d": 0.23}}, "ground_state": {"method": "r²SCAN", "program": "our DFT code", "energy_above_hull_meV_per_atom": 19, "magnetic_order": "ferromagnetic"}, "notes_on_the_results": {"notes": ["Within 1.5 eV of the Fermi level the density of states, per eV and atom and averaged over about 0.1 eV, is highest (2.13) at −1.35 eV. Within 1.5 eV of the Fermi level it is lowest (0.28) at the upper end of that range."]}, "run_times": {"this_property": ["Our DFT code, r²SCAN single point with density of states (12 atoms, 243 k-points, 1,734-point k-mesh for the density of states, spin-polarised): 62 s on 16 vCPUs (AMD EPYC)."]}}